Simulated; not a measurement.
{"formula": "MgCu2", "space_group": "Fd-3m", "property": "the elastic constants, and the bulk, shear and Young's moduli", "method": {"name": "small strains, starting from the crystal as relaxed in SCAN", "program": "VASP 6.6.1", "run_in": "SCAN", "as_run": ["The strained cells have a Gaussian smearing of 0.1 eV, on a k-mesh whose supercell is about 100 Å across.", "VASP strained the relaxed crystal, in SCAN."], "in_general": "The cell is strained slightly along each independent direction, its atoms are relaxed, and the elastic constants are read from the stresses, in the ground state's own method and magnetic order. The moduli are Hill's means for a dense polycrystal at 0 K. They say how a perfect crystal gives at first, and nothing of when it yields or breaks. Our DFT code, VASP or ABINIT gives the forces and stresses, and our own scripts fit the constants to them. Outside our DFT code they also relax the atoms, and they correct VASP's stress for its cutoff."}, "notes": ["VASP strained the relaxed crystal, in SCAN."], "values": {"bulk_modulus_in_GPa": 105, "shear_modulus_in_GPa": 44, "Young's_modulus_in_GPa": 116}, "structure": {"origin_choice": 2, "cell": {"a": 6.912}, "sites": [["Mg", "8a", 0.125, 0.125, 0.125], ["Cu", "16d", 0.5, 0.5, 0.5]], "relaxed_in": "SCAN", "starting_structure": "a measured one from the Crystallography Open Database"}, "notes_on_the_results": {"notes": ["Elastic constants in GPa (atoms relaxed under strains of about 2%): C₁₁ = 150, C₁₂ = 82.7, C₄₄ = 52.7.", "A polycrystal, by Hill's mean: bulk modulus 105 GPa, shear modulus 44.0 GPa, Young's modulus 116 GPa, Poisson's ratio 0.32.", "The strained cells have a Gaussian smearing of 0.1 eV, on a k-mesh whose supercell is about 100 Å across. A Gaussian smearing of 0.1 eV, as here, can hide a softness that comes from flat bands at the Fermi level, and this calculation tests neither that width nor its k-mesh."]}, "run_times": {"this_calculation": ["The learned potential PET-OMat, finite-difference Hessian to precondition DFT's relaxation, 2 runs (6 atoms): 14 s each on 4 vCPUs (AMD EPYC).", "VASP, SCAN relaxation in a fixed cell for the elastic constants, 2 runs (6 atoms, 21×21×21 k-mesh, 2 steps): 15 min each on 32 vCPUs.", "Together these used 16 vCPU-hours."]}}